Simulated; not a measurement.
{"formula": "Bi2I4O13", "space_group": "P2_12_12_1", "property": "formation and cohesive energy", "units": {"formation energy": "eV per atom", "cohesive energy": "eV per atom"}, "notes": ["The measured volume is a single paper's, mostly at room temperature, and other papers' can differ from it by 1 or 2%.", "These energies are for 0 K, without zero-point motion, and without spin–orbit coupling unless their method names it.", "The starting structure is a measured one from the Crystallography Open Database, with 76 atoms in the primitive cell.", "A method without structure_from relaxed the crystal itself. Its time sums all of its runs on this crystal, with any search of magnetic orders. A method with structure_from starts from that ground state, whose runs its time leaves out, and so does one with relaxed_again_from, which then relaxes the crystal by its own method. Runs on elements and free atoms, which many crystals share, are mostly left out too. Machines differ, so like runs' times can differ severalfold. K-points are counted before symmetry."], "calculated": {"the local density approximation": [{"method": "LDA", "program": "our DFT code", "notes": ["Its PAW files were made for PBE, and in tests two programs' LDA formation energies typically differed by 0.01 eV per atom, and by 0.02 in oxides."], "values": {"formation energy": -0.886}, "volume_above_measured_percent": -6.9, "vCPU_hours": 1.2, "longest_run": "Our DFT code, LDA single point with band energies (76 atoms, 8 k-points, bands at 39 k-points): 71 s on 16 vCPUs (AMD EPYC)"}], "GGAs": [{"method": "BLYP", "program": "our DFT code", "values": {"formation energy": -0.493}, "volume_above_measured_percent": 15.9, "vCPU_hours": 1.9, "longest_run": "Our DFT code, BLYP relaxation (76 atoms, 8 k-points, 12 steps): 81 s on 16 vCPUs (AMD EPYC)"}, {"method": "PBE", "program": "VASP 6.6.1", "values": {"formation energy": -0.586}, "volume_above_measured_percent": 7.9}, {"method": "PBE", "program": "our DFT code", "values": {"formation energy": -0.568}, "volume_above_measured_percent": 7.8, "vCPU_hours": 2.1, "longest_run": "Our DFT code, PBE single point with band energies (76 atoms, 8 k-points, bands at 26 k-points): 1.8 min on 16 vCPUs (AMD EPYC)"}, {"method": "PBEsol", "program": "our DFT code", "values": {"formation energy": -0.665}, "volume_above_measured_percent": -1.1, "vCPU_hours": 1.5, "longest_run": "Our DFT code, PBEsol relaxation (76 atoms, 8 k-points, 11 steps): 98 s on 16 vCPUs (AMD EPYC)"}, {"method": "PBEsol", "program": "VASP 6.6.1", "values": {"formation energy": -0.683}, "volume_above_measured_percent": -1.2}, {"method": "revPBE", "program": "our DFT code", "values": {"formation energy": -0.42}, "volume_above_measured_percent": 19.3, "vCPU_hours": 1.8, "longest_run": "Our DFT code, revPBE relaxation (76 atoms, 8 k-points, 15 steps): 2.0 min on 16 vCPUs (AMD EPYC)"}, {"method": "RPBE", "program": "our DFT code", "caution": "Some of these results are doubtful; see the notes after them.", "values": {"formation energy": -0.418}, "volume_above_measured_percent": 29.1, "vCPU_hours": 2.4, "longest_run": "Our DFT code, RPBE relaxation (76 atoms, 8 k-points, 18 steps): 3.9 min on 16 vCPUs (AMD EPYC)", "notes_on_the_results": {"notes": ["Its relaxation moved far from the starting structure, so its bonding may differ from the real crystal's."]}}], "GGAs with dispersion forces": [{"method": "BEEF-vdW", "program": "VASP 6.6.1", "values": {"formation energy": -0.59}, "volume_above_measured_percent": 10.1}, {"method": "optB86b-vdW", "program": "VASP 6.6.1", "values": {"formation energy": -0.712}, "volume_above_measured_percent": -0.3}, {"method": "optB88-vdW", "program": "VASP 6.6.1", "values": {"formation energy": -0.733}, "volume_above_measured_percent": 1.2}, {"method": "PBE+D3", "program": "our DFT code", "values": {"formation energy": -0.641}, "volume_above_measured_percent": 1.6, "vCPU_hours": 1.4, "longest_run": "Our DFT code, PBE+D3 relaxation (76 atoms, 8 k-points, 10 steps): 96 s on 16 vCPUs (AMD EPYC)"}, {"method": "rev-vdW-DF2", "program": "VASP 6.6.1", "values": {"formation energy": -0.698}, "volume_above_measured_percent": 0.3}, {"method": "revPBE+D3", "program": "our DFT code", "values": {"formation energy": -0.567}, "volume_above_measured_percent": 2.5, "vCPU_hours": 1.5, "longest_run": "Our DFT code, revPBE+D3 relaxation (76 atoms, 8 k-points, 11 steps): 2.2 min on 16 vCPUs (AMD EPYC)"}, {"method": "rVV10", "program": "VASP 6.6.1", "values": {"formation energy": -0.727}, "volume_above_measured_percent": 2.8}, {"method": "vdW-DF-cx", "program": "VASP 6.6.1", "values": {"formation energy": -0.675}, "volume_above_measured_percent": -1.5}, {"method": "vdW-DF2", "program": "VASP 6.6.1", "values": {"formation energy": -0.687}, "volume_above_measured_percent": 10.9}, {"method": "vdW-DF3-opt2", "program": "VASP 6.6.1", "values": {"formation energy": -0.734}, "volume_above_measured_percent": -0.8}], "meta-GGAs": [{"method": "LAK", "program": "VASP 6.6.1", "values": {"formation energy": -0.693}, "volume_above_measured_percent": 5.3}, {"method": "MS2", "program": "VASP 6.6.1", "values": {"formation energy": -0.643}, "volume_above_measured_percent": 0.8}, {"method": "revTPSS", "program": "VASP 6.6.1", "notes": ["In our tests this functional took one or more elements, which it isn't run on, to energies that seem too low by over 0.1 eV per atom. A compound could do the same."], "values": {"formation energy": -0.596}, "volume_above_measured_percent": 1.8}, {"method": "r²SCAN", "program": "our DFT code", "values": {"formation energy": -0.612, "cohesive energy": 3.06}, "volume_above_measured_percent": 2.0, "vCPU_hours": 2.2, "longest_run": "Our DFT code, r²SCAN relaxation (76 atoms, 8 k-points, 11 steps): 4.5 min on 16 vCPUs (AMD EPYC)"}, {"method": "r²SCAN", "program": "VASP 6.6.1", "values": {"formation energy": -0.644, "cohesive energy": 3.07}, "volume_above_measured_percent": 1.7}, {"method": "r²SCAN+D3", "program": "our DFT code", "values": {"formation energy": -0.65}, "volume_above_measured_percent": -0.4, "vCPU_hours": 1.7, "longest_run": "Our DFT code, r²SCAN+D3 single point with band energies (76 atoms, 8 k-points, bands at 26 k-points): 1.8 min on 16 vCPUs (AMD EPYC)"}, {"method": "r²SCAN+D4", "program": "our DFT code", "values": {"formation energy": -0.66}, "volume_above_measured_percent": -0.3, "vCPU_hours": 1.5, "longest_run": "Our DFT code, r²SCAN+D4 relaxation (76 atoms, 8 k-points, 10 steps): 1.9 min on 16 vCPUs (AMD EPYC)"}, {"method": "r²SCAN+rVV10", "program": "our DFT code", "values": {"formation energy": -0.677, "cohesive energy": 3.2}, "volume_above_measured_percent": -1.5, "vCPU_hours": 2.0, "longest_run": "Our DFT code, r²SCAN+rVV10 relaxation (76 atoms, 8 k-points, 11 steps): 2.0 min on 16 vCPUs (AMD EPYC)"}, {"method": "SCAN", "program": "VASP 6.6.1", "values": {"formation energy": -0.629}, "volume_above_measured_percent": 1.0}, {"method": "r²SCAN+rVV10, corrected for spin–orbit coupling", "program": "our DFT code", "structure_from": "r²SCAN+rVV10", "spin_orbit_shift_from": {"formation energy": "r²SCAN+rVV10+SOC in our DFT code"}, "values": {"formation energy": -0.61}, "vCPU_hours": 1.0, "longest_run": "Our DFT code, r²SCAN+rVV10+SOC single point with band energies (76 atoms, 6 k-points, bands at 10 k-points): 3.8 min on 16 vCPUs (Intel Xeon)"}, {"method": "r²SCAN, corrected for spin–orbit coupling", "program": "our DFT code", "structure_from": "r²SCAN", "spin_orbit_shift_from": {"formation energy": "r²SCAN+SOC in our DFT code"}, "values": {"formation energy": -0.544}, "vCPU_hours": 1.1, "longest_run": "Our DFT code, r²SCAN+SOC single point with band energies (76 atoms, 6 k-points, bands at 12 k-points): 4.2 min on 16 vCPUs (AMD EPYC)"}], "hybrid functionals": [{"method": "B3LYP", "program": "our DFT code", "values": {"formation energy": -0.459}, "volume_above_measured_percent": 9.9, "vCPU_hours": 7.3, "longest_run": "Our DFT code, B3LYP relaxation (76 atoms, 4 k-points, 10 steps): 5.7 min on 32 vCPUs (AMD EPYC)"}, {"method": "HSE06", "program": "our DFT code", "values": {"formation energy": -0.469}, "volume_above_measured_percent": 3.9, "vCPU_hours": 9.7, "longest_run": "Our DFT code, r²SCAN single point (76 atoms, 40 k-points): 5.4 min on 16 vCPUs (Intel Xeon)"}, {"method": "HSE06+D3", "program": "our DFT code", "values": {"formation energy": -0.537}, "volume_above_measured_percent": -2.6, "vCPU_hours": 4.8, "longest_run": "Our DFT code, HSE06+D3 relaxation (76 atoms, 4 k-points, 9 steps): 2.8 min on 32 vCPUs (AMD EPYC)"}, {"method": "HSEsol", "program": "our DFT code", "values": {"formation energy": -0.552}, "volume_above_measured_percent": -2.2, "vCPU_hours": 20, "longest_run": "Our DFT code, HSEsol relaxation (76 atoms, 4 k-points, 8 steps): 26 min on 32 vCPUs (AMD EPYC)"}, {"method": "PBE0", "program": "our DFT code", "values": {"formation energy": -0.478}, "volume_above_measured_percent": 3.6, "vCPU_hours": 6.4, "longest_run": "Our DFT code, r²SCAN single point (76 atoms, 4 k-points): 5.2 min on 4 vCPUs (Intel Xeon)"}, {"method": "r²SCAN0", "program": "our DFT code", "values": {"formation energy": -0.5}, "volume_above_measured_percent": 0.4, "vCPU_hours": 9.1, "longest_run": "Our DFT code, r²SCAN0 relaxation (76 atoms, 4 k-points, 9 steps): 10 min on 32 vCPUs (Intel Xeon)"}, {"method": "r²SCANh", "program": "our DFT code", "values": {"formation energy": -0.565}, "volume_above_measured_percent": 1.3, "vCPU_hours": 6.8, "longest_run": "Our DFT code, r²SCANh relaxation (76 atoms, 4 k-points, 8 steps): 6.0 min on 32 vCPUs (AMD EPYC)"}, {"method": "HSE06, corrected for spin–orbit coupling", "program": "our DFT code", "structure_from": "HSE06", "spin_orbit_shift_from": {"formation energy": "r²SCAN+SOC in our DFT code"}, "values": {"formation energy": -0.401}, "vCPU_hours": 11, "longest_run": "Our DFT code, HSE06+SOC single point with band energies (76 atoms, 4 k-points, bands at 2 k-points): 15 min on 32 vCPUs (AMD EPYC)"}]}, "without_a_value": [{"methods": ["HSE06 in VASP"], "why": "It gave no result. The cell is over our size limit for HSE06 in VASP, which counts its volume, electrons and k-points."}, {"methods": ["AM05 in VASP"], "why": "It ran, and gave no value of this that we count. Its report says: Elemental O couldn't be calculated in AM05, so there is no formation energy."}, {"methods": ["r²SCAN in ABINIT"]}, {"methods": ["r²SCAN-L in VASP"], "why": "Our set-up doesn't run it."}, {"methods": ["OFR2 in VASP"], "why": "Our set-up doesn't run it."}]}